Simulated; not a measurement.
{"formula": "V3Ni", "space_group": "Pm-3n", "property": "a calculation that gave no result", "of": {"calculation": "the spins' linear response", "settings": {"transition": "Néel", "functional": "r2SCAN"}}, "method": {"name": "the spins' linear response, for the crystal as relaxed in r²SCAN", "program": "dft"}, "caution": "The crystal's structure or ground state is in some doubt; see the notes after the results.", "structure": {"cell": {"a": 4.641}, "sites": [["V", "6c", 0.25, 0, 0.5], ["Ni", "2a", 0, 0, 0]], "relaxed_in": "r²SCAN", "starting_structure": "a calculated one from the Materials Project"}, "ground_state": {"method": "r²SCAN", "program": "dft", "energy_above_hull_meV_per_atom": 0, "magnetic_order": "antiferromagnetic"}, "notes_on_the_results": {"notes": ["The calculation in r²SCAN gave no ordering temperature. The response couldn't be completed, as happens where a moment dies on the finer mesh or the state is unstable, so there are no values.", "The remaining notes are on the crystal's structure and ground state.", "DFT often gives a metal weak moments that the real one lacks, so this one's may not be real."]}, "run_times": {"this_calculation": ["r²SCAN single point (8 atoms, 128 k-points, spin-polarised, light settings): 26 s on 4 vCPUs (Intel Xeon).", "r²SCAN single point with exchange couplings, stopped by an error (8 atoms, 864 k-points, spin-polarised): 5.2 min on 16 vCPUs (Intel Xeon).", "Together these used 84 vCPU-minutes."]}}